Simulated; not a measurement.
{"formula": "Ti8Nb2Ir", "space_group": "C2/m", "property": "magnetic moments under pressure", "method": {"name": "r²SCAN, from cells of slightly less and more volume with the shape and atoms relaxed, at 0 K", "program": "dft", "known_error": "In our tests of r²SCAN on three strongly magnetic metals, the net moment's fall with pressure was within 12% of the measured one in two of them, but three times too small in YFe₂, and in 29 crystals whose d ln m/d ln V was 1 or more, another meta-GGA found no magnetic order in half, and typically differed by a factor of two in the rest."}, "notes": ["The values leave out spin–orbit coupling.", "The remaining notes are on the crystal's structure and ground state.", "r²SCAN can give a metal moments that are too large, or that the real one lacks, and can choose the wrong order."], "values": {"log_moment_slope_with_log_volume": 5.62, "hydrostatic_bulk_modulus_GPa": 133}, "structure": {"cell": {"a": 15.331, "b": 4.504, "c": 5.372, "beta": 90.56}, "sites": [["Ti", "4i", 0.0817, 0, 0.5825], ["Ti", "4i", 0.1698, 0, 0.0989], ["Ti", "4i", 0.356, 0, 0.1922], ["Ti", "4i", 0.4563, 0, 0.727], ["Nb", "4i", 0.2684, 0, 0.6461], ["Ir", "2a", 0, 0, 0]], "relaxed_in": "r²SCAN", "starting_structure": "a calculated one from the Alexandria database"}, "ground_state": {"method": "r²SCAN", "program": "dft", "energy_above_hull_meV_per_atom": 22, "magnetic_order": "antiferromagnetic"}, "notes_on_the_results": {"notes": ["With 2% less and more volume (steps of 0.02 in ln V), and the shape and atoms relaxed, in the same magnetic order, the pressure changes by +2.77 and −2.57 GPa, which is a bulk modulus of 133 GPa. Each 1% of volume changes a by 0.32%, b by 0.30% and c by 0.37%, and the angles too.", "The integral of the spin density's size, which is 0.41 μB per atom, changes by −11.81% when squeezed and by +10.68% when stretched, so d ln m/d ln V is 5.62."]}, "run_times": {"this_property": ["r²SCAN relaxation in a fixed cell, 9 runs (22 atoms, 288 k-points, spin-polarised): from 2.4 min (3 steps) to 5.6 min (5 steps) on 16 vCPUs, summing to 33 min."]}}